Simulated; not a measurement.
{"formula": "TlSe", "space_group": "I4/mcm", "property": "sound speeds, the Debye temperature, and rough estimates of the thermal conductivity", "method": {"name": "Christoffel's equation for sound, starting from the crystal as relaxed in optB86b-vdW", "program": "VASP 6.6.1", "run_in": "optB86b-vdW", "by_quantity": ["Debye temperature, longitudinal speed of sound, transverse speed of sound: optB86b-vdW, from the elastic constants"], "in_general": "The elastic constants, from strained cells in the ground state's own method, give the speeds and the Debye temperature. Cahill's model gives the conductivity of a glass, and Slack's formula a rough one for the crystal, with no scattering calculated and the anharmonicity guessed from Poisson's ratio. In our test on 51 measured crystals, with r²SCAN's elastic constants, Slack's was typically off by a factor of 2.6, either way. The ground state's own program gives the stresses. Our own scripts fit the elastic constants to them, and apply the published formulas."}, "structure": {"cell": {"a": 8.031, "c": 7.064}, "sites": [["Tl", "4a", 0, 0, 0.25], ["Tl", "4b", 0, 0.5, 0.25], ["Se", "8h", 0.1833, 0.6833, 0]], "relaxed_in": "optB86b-vdW", "starting_structure": "a measured one from the Crystallography Open Database"}, "values": {"longitudinal_sound_speed_of_a_polycrystal_in_km/s": 2.34, "shear_sound_speed_of_a_polycrystal_in_km/s": 1.29, "Debye_mean_of_the_sound_speeds_in_km/s": 1.43, "highest_sound_speed_in_any_direction_in_km/s": 2.81, "lowest_sound_speed_in_any_direction_in_km/s": 1.21, "acoustic_impedance_of_a_polycrystal_in_MRayl": 19.4, "Debye_temperature_from_the_elastic_constants_in_K": 139, "least_lattice_thermal_conductivity_at_300_K_by_Cahill's_model_in_W/(m_K)": 0.29, "lattice_thermal_conductivity_at_300_K_by_Slack's_formula_in_W/(m_K)": 1.1}, "notes_on_the_results": {"notes": ["Sound, from the elastic constants by VASP's optB86b-vdW: in a polycrystal 2.34 km/s lengthwise and 1.29 in shear, from a bulk modulus of 27.1 GPa, a shear modulus of 13.7 GPa and a density of 8.26 g/cm³. Its acoustic impedance is 19.4 MRayl.", "The three waves' speeds in km/s are 2.25, 1.24 and 1.21 along a; 2.81, 1.21 and 1.21 along c. Over all directions they range from 1.21 to 2.81.", "Debye temperature: 139 K, from a mean speed of 1.43 km/s, which is over the single crystal's directions and weights the slowest waves most.", "Cahill's model gives 0.29 W/(m K) at 300 K for the conductivity that its lattice would have as a glass, which is roughly the least that it could have.", "Slack's formula gives 1.1 W/(m K) at 300 K, for 8 atoms in the primitive cell and a Grüneisen parameter of 1.68, which is only guessed from Poisson's ratio, 0.28. No scattering of phonons was calculated."]}, "run_times": {"this_calculation": ["The learned potential PET-OMat, finite-difference Hessian to precondition DFT's relaxation, 4 runs (8 atoms): 9 to 10 s each on 4 vCPUs (AMD EPYC), summing to 39 s.", "VASP, optB86b-vdW relaxation in a fixed cell for the elastic constants, 4 runs (8 atoms, 10×10×10 k-mesh, 3 steps): 7.3 to 12 min each on 16 vCPUs (AMD EPYC), summing to 38 min.", "Together these used 10 vCPU-hours."]}}